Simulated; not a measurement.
{"formula": "Ir3Si5", "space_group": "P2_1/c", "property": "doping limits", "method": {"name": "r²SCAN supercells of the charged native defects, at one k-point, corrected for their size, and set against HSE06's band edges", "program": "VASP 6.6.1, with our DFT code for the band edges and the permittivity, and pydefect 0.10.1 for the correction", "known_error": "Where two crystals' limits differed by 0.75 eV or more, the one with the lower value had reached the higher measured carrier density in 26 of 26 p-type pairs, mostly against three oxides, and 36 of 47 n-type ones, and in wide gaps the limits can be too hopeful by 0.7 eV or more."}, "notes": ["A limit is the Fermi level at which the first of these native defects costs nothing, and says nothing of whether a dopant dissolves or is shallow.", "The remaining notes are on the crystal's structure and ground state.", "In an intermetallic compound, boride, carbide or silicide of a transition metal, the gap in r²SCAN can be too wide as well as too narrow."], "structure": {"cell": {"a": 6.427, "b": 14.223, "c": 11.563, "beta": 116.51}, "sites": [["Ir", "4e", 0.0491, 0.2475, 0.2557], ["Ir", "4e", 0.0801, 0.5432, 0.2725], ["Ir", "4e", 0.2332, 0.6642, 0.9941], ["Ir", "4e", 0.236, 0.6662, 0.6329], ["Ir", "4e", 0.4283, 0.0983, 0.1111], ["Ir", "4e", 0.4324, 0.0933, 0.6033], ["Si", "4e", 0.0482, 0.1495, 0.0912], ["Si", "4e", 0.0732, 0.1573, 0.4316], ["Si", "4e", 0.1339, 0.1094, 0.6716], ["Si", "4e", 0.1387, 0.1133, 0.8912], ["Si", "4e", 0.2569, 0.5105, 0.924], ["Si", "4e", 0.2587, 0.5123, 0.7052], ["Si", "4e", 0.328, 0.5566, 0.165], ["Si", "4e", 0.3507, 0.5627, 0.5086], ["Si", "4e", 0.3827, 0.7482, 0.8562], ["Si", "4e", 0.4473, 0.2197, 0.3066]], "relaxed_in": "r²SCAN", "starting_structure": "a calculated one from the Materials Project"}, "values": {"host_band_gap_eV": 1.5, "p_type_limit_above_valence_band_eV": 0.05, "n_type_limit_below_conduction_band_eV": 0.26, "growth_for_these_limits": "the best for each doping"}, "ground_state": {"method": "r²SCAN", "program": "our DFT code", "energy_above_hull_meV_per_atom": 0, "magnetic_order": "none"}, "notes_on_the_results": {"notes": ["The limits are from vacancies of Ir and Si; the vacancies of whole Si₂ and Si₅ groups; interstitial Ir and Si; the antisites Ir on Si and Si on Ir. Of the sites of Ir and Si, only three each were calculated. Net charges are in brackets, with any spin. The elements' usual charges are no guide here, so each is taken with its electrons paired at growing charges of both signs, up to one that is too great for it, and beyond 4 only as far as its ions' full charges lead. Unpaired electrons are tried where one of those states has a level for them. A listed state needn't be the defect's stable one anywhere in the gap, and at a high charge may include carriers that the host traps beside it. A defect that rebuilds its bonds in a way that wasn't calculated may cost less, which would make a limit too hopeful. No group was calculated as an interstitial. The supercell has 128 atoms, and its images lie 11.6 Å apart. There, at one mean-value k-point, away from Γ, VASP relaxed 191 defect structures with PBEsol, and then, with r²SCAN, each defect's best at each charge that it held. A relaxation stops, often at its first step in the second functional, once it is predicted to gain under 4 meV more in the first or 8 meV in the second, and that gain is counted. One that runs out of steps may have up to 50 meV left. The size correction (after Kumagai and Oba) uses a static permittivity of 29 to 33 by axis.", "Aligned by the mean electrostatic potential, HSE06's valence-band top lies 0.29 eV below r²SCAN's, and its conduction-band bottom 0.11 eV above r²SCAN's, whose gap is 1.10 eV with the supercell's settings. These values leave out spin–orbit coupling, which narrows the ground state's gap by 0.06 eV. The chemical potentials are bounded by the crystal's competing phases, calculated in our DFT code with r²SCAN at 0 K. Any lower form of its own formula is ignored.", "p-type limit: 0.05 eV, counted from the valence-band top into the gap. With the Fermi level there, interstitial Si (4+) costs nothing. By HSE06's edges that is too near the edge to tell whether p-type doping is hindered. This is in the growth that favours p-type doping most, with chemical potentials, counted from the elements at 0 K, of −1.14 eV for Ir and −0.38 eV for Si, in equilibrium with solid Ir₃Si₄ from the Materials Project.", "In that growth, with the Fermi level at the valence-band top, the formation energies, in the order in which the donors would pin it, are −0.21 eV for interstitial Si (4+), 0.70 eV for interstitial Si (3+, spin 1/2), 1.84 eV for interstitial Ir (3+), 1.26 eV for interstitial Si (2+), 1.99 eV for Si on Ir (3+), 2.52 eV for interstitial Ir (2+, spin 1/2), 2.58 eV for Si on Ir (2+, spin 1/2), 1.55 eV for interstitial Ir (+), 3.71 eV for the Si vacancy (2+), 3.22 eV for the Ir vacancy (+), 3.25 eV for Si on Ir (+), 6.52 eV for the Si₂ vacancy (2+, spin 1), 3.51 eV for Ir on Si (+), 3.60 eV for the Si vacancy (+, spin 1/2) and 6.59 eV for the Si₂ vacancy (+, spin 3/2). Where a defect costs more at a greater charge, by these energies it never takes that charge with the Fermi level in the gap. Interstitial Si (4+) has 4 Si at 2.28 to 2.65 Å and 4 Ir at 2.37 to 2.56 Å.", "n-type limit: 0.26 eV, counted from the conduction-band bottom into the gap. With the Fermi level there, the Si vacancy (4−) costs nothing. By HSE06's edges that is too near the edge to tell whether n-type doping is hindered. This is in the growth that favours n-type doping most, with chemical potentials, counted from the elements at 0 K, of −1.78 eV for Ir and 0.00 eV for Si, in equilibrium with elemental Si.", "In that growth, with the Fermi level at the conduction-band bottom, the formation energies, in the order in which the acceptors would pin it, are −1.05 eV for the Si vacancy (4−), 0.02 eV for the Si vacancy (3−, spin 1/2), 0.60 eV for the Ir vacancy (3−), 0.82 eV for the Ir vacancy (4−, spin 1/2), 1.65 eV for the Si₂ vacancy (5−, spin 1/2), 1.48 eV for Ir on Si (4−, spin 1/2), 1.10 eV for the Ir vacancy (2−, spin 1/2), 1.18 eV for the Si vacancy (2−), 2.53 eV for the Si₂ vacancy (4−, spin 1), 2.01 eV for Ir on Si (3−), 2.65 eV for Si on Ir (3−), 3.36 eV for the Si₂ vacancy (3−, spin 1/2), 1.20 eV for the Ir vacancy (−), 3.64 eV for interstitial Ir (3−), 2.48 eV for Si on Ir (2−, spin 1/2), 2.81 eV for Ir on Si (2−, spin 1/2), 3.50 eV for interstitial Si (2−), 3.85 eV for interstitial Ir (2−, spin 1/2), 10.01 eV for the Si₅ vacancy (5−, spin 1/2), 4.57 eV for the Si₂ vacancy (2−, spin 1), 2.57 eV for Si on Ir (−), 10.90 eV for the Si₅ vacancy (4−), 3.01 eV for Ir on Si (−), 11.96 eV for the Si₅ vacancy (3−, spin 1/2), 4.03 eV for interstitial Ir (−), 5.72 eV for the Si₂ vacancy (−, spin 1/2), 12.84 eV for the Si₅ vacancy (2−, spin 1) and 14.05 eV for the Si₅ vacancy (−, spin 1/2). Where a defect costs more at a greater charge, by these energies it never takes that charge with the Fermi level in the gap. Around the Si vacancy (4−), its 4 nearest Ir (at first 2.32 to 2.50 Å away) move about 0.1 Å outwards, and its 5 nearest Si (at first 2.54 to 2.70 Å away) move about 0.2 Å inwards.", "The Ir vacancy (3+), the Ir vacancy (2+), the Si vacancy (4+), the Si vacancy (3+), the Si₂ vacancy (4+), the Si₂ vacancy (3+), the Si₅ vacancy (2+), the Si₅ vacancy (+), Ir on Si (3+) and Ir on Si (2+) are left out, since each doesn't hold that charge here, and takes electrons from the valence band or from distant atoms. Interstitial Si (4−), interstitial Si (−), interstitial Si (3−), Si on Ir (5−) and Si on Ir (4−) are left out, since each doesn't hold that charge here, and gives electrons to the conduction band or to distant atoms. Whether a defect holds a charge was tested only in PBEsol or r²SCAN, so a state that is left out might be held with the Fermi level between r²SCAN's band edge and HSE06's. The p-type limit lies beyond r²SCAN's own band edge, so such a state could pin the Fermi level sooner. A hole or an electron in a wide orbital that is made of a band's own states is taken to move with that band's edge from r²SCAN to HSE06. The formation energies above include that change, which is 0.59 eV for the Ir vacancy (+), 1.76 eV for the Si vacancy (2+), 1.47 eV for the Si vacancy (+, spin 1/2), 1.47 eV for the Si₂ vacancy (2+, spin 1), 1.18 eV for the Si₂ vacancy (+, spin 3/2), 0.11 eV for interstitial Si (3+, spin 1/2), 0.11 eV for the Ir vacancy (4−, spin 1/2), 0.59 eV for the Si vacancy (2−), 0.29 eV for the Si vacancy (3−, spin 1/2), 0.88 eV for the Si₂ vacancy (2−, spin 1), 0.29 eV for the Si₂ vacancy (4−, spin 1), 1.18 eV for the Si₂ vacancy (−, spin 1/2), 0.59 eV for the Si₂ vacancy (3−, spin 1/2), 1.47 eV for the Si₅ vacancy (2−, spin 1), 1.18 eV for the Si₅ vacancy (4−), 1.76 eV for the Si₅ vacancy (−, spin 1/2), 1.47 eV for the Si₅ vacancy (3−, spin 1/2), 0.88 eV for the Si₅ vacancy (5−, spin 1/2), 0.22 eV for interstitial Ir (3−), 0.11 eV for interstitial Ir (2−, spin 1/2), 0.22 eV for interstitial Si (2−), 0.43 eV for Si on Ir (3−) and 0.11 eV for Si on Ir (2−, spin 1/2)."]}, "run_times": {"this_property": ["Our DFT code, r²SCAN single point (64 atoms, 12 k-points): 14 s on 16 vCPUs (AMD EPYC).", "Our DFT code, HSE06 single point with band energies (64 atoms, 6 k-points, bands at 3 k-points): 5.0 min on 32 vCPUs (AMD EPYC).", "Our DFT code, r²SCAN single point with band energies (64 atoms, 24 k-points, bands at 4 k-points): 25 s on 16 vCPUs (AMD EPYC).", "Our DFT code, r²SCAN DFPT Γ-point phonons, permittivity and Born charges with their ground state (64 atoms, 36 k-points, further k-points of its own for the field's response): 37 min on 16 vCPUs (AMD EPYC).", "pydefect, finite-size charge corrections, 248 runs: 2 to 3 s each on 4 vCPUs, summing to 10 min.", "Its runs, timed or not, include those on the perfect crystal, and any on an element, but not those behind its hull of competing phases."]}}